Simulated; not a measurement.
{"formula": "CeSn3", "space_group": "Pm-3m", "property": "electric field gradients and quadrupole couplings", "method": {"name": "r²SCAN", "program": "dft", "known_error": "In our tests on 74 crystals, none a known magnet or with a U, 83 quadrupole couplings lay typically 10% from the measured ones, but small ones can be far off, and in four salts with nearly degenerate d orbitals Fe's Mössbauer splittings were mostly 1.6 to 3 times too large."}, "notes": ["The gradients are for atoms at rest. Vzz is the tensor's principal value of largest size.", "Spin–orbit coupling is left out, which can move the gradients at and beside Ce and Sn. In our tests it moved some heavy elements' by next to nothing, and Bi's in Bi₂Se₃ by over half.", "The gradients are those of the magnetic state, whose order, uneven filling of the orbitals or slight distortion can give a site a gradient or an asymmetry that the structure's symmetry forbids. Where it makes a site's atoms differ, the largest is given.", "The remaining notes are on the crystal's structure and ground state.", "r²SCAN leaves the 4f electron of trivalent Ce at the Fermi level, which can make an insulator a metal. A partly filled 4f shell has several states in r²SCAN, and a calculation can end in one that is up to 0.1 eV per atom above the lowest.", "r²SCAN can give a metal moments that are too large, or that the real one lacks, and can choose the wrong order."], "caution": "The crystal's structure or ground state is in some doubt; see the notes after the results.", "values": {"sites": {"Ce": {"Vzz_1e21_V_per_m2": null}, "Sn": {"Vzz_1e21_V_per_m2": 18.1, "asymmetry": 0.14, "Vzz_axis": "along ⟨100⟩"}}}, "structure": {"cell": {"a": 4.737}, "sites": [["Ce", "1a", 0, 0, 0], ["Sn", "3c", 0, 0.5, 0.5]], "relaxed_in": "r²SCAN", "starting_structure": "a measured one from the Crystallography Open Database"}, "ground_state": {"method": "r²SCAN", "program": "dft", "energy_above_hull_meV_per_atom": 0, "magnetic_order": "ferromagnetic", "kind_of_order_is_decided_in_this_method": false}, "notes_on_the_results": {"notes": ["In 10²¹ V/m², Vzz comes out as +0.39 (asymmetry 0.00) at Ce. That isn't given as a value, since the f shell may be partly filled, and this calculation can't be relied on for which of its orbitals are filled.", "Among the atoms of Sn, Vzz lies along 3 different directions.", "By Löwdin's projections, Sn's p orbital along the axis of Vzz holds 0.72 electrons, and the two across it 0.89 each on average. These counts move charge from anions to cations, so they compare only between sites with like neighbours, and to about 0.03 electron. In our tests an imbalance of under 0.2 electron followed the gradient poorly.", "The remaining notes are on the crystal's structure and ground state.", "The magnetic order is undecided, since the lowest states are too close to rank with confidence.", "A distortion to a lower symmetry strains the crystal by up to 0.8%, which is averaged out in the structure that is given.", "Spin–orbit coupling takes the ground state's density of states at the Fermi level from 0.76 to 0.31 per eV per atom. So large a change may come from a sharp peak, and is then unreliable."]}, "run_times": {"this_property": ["r²SCAN single point with electric field gradients, 2 runs (8 atoms, spin-polarised): 73 s (882 k-points) and 95 s (1,728 k-points) on 16 vCPUs (AMD EPYC).", "r²SCAN single point (8 atoms, 1,024 k-points, spin-polarised): 86 s on 16 vCPUs (AMD EPYC).", "Together these used 68 vCPU-minutes."]}}